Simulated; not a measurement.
{"formula": "(NH4)2NaCrF6", "space_group": "Fm-3m", "property": "Bader charges", "method": {"name": "r²SCAN+U (U = 1 eV on Cr), with Bader's analysis of the density", "program": "our DFT code", "known_error": "In our tests on over 100 crystals, our DFT code's and VASP's mean charges of an element differed by 0.01 e in the median, and by about 0.3 e at most, in perchlorates, where our DFT code's match a calculation with all the electrons."}, "notes": ["A Bader charge is not an oxidation state: in a salt it's usually smaller, and in an alloy it also counts how the atoms share the space.", "Our own script averages the atoms' charges, and gives any maximum of the density on a bond between two like atoms of a non-metal or metalloid to those atoms.", "The remaining notes are on the crystal's structure and ground state.", "In our tests on five chlorides and bromides, the gap in r²SCAN with a U was up to 1.5 eV too narrow. We have tested no fluoride, whose gap may be several eV too narrow.", "r²SCAN+U can choose the wrong magnetic order, or give one to a crystal that really has none."], "caution": "The crystal's structure or ground state is in some doubt; see the notes after the results.", "structure": {"cell": {"a": 8.476}, "sites": [["Na", "4a", 0, 0, 0], ["Cr", "4b", 0.5, 0.5, 0.5], ["N", "8c", 0.25, 0.25, 0.25], ["H", "32f", 0.3195, 0.3195, 0.3195], ["F", "24e", 0.2744, 0, 0]], "relaxed_in": "r²SCAN+U (U = 1 eV on Cr)", "starting_structure": "a calculated one from the Materials Project"}, "values": {"mean_charges_e": {"Na": 0.92, "Cr": 2.02, "N": -1.13, "H": 0.5, "F": -0.78}, "mean_basin_volumes_Å3": {"Na": 8.4, "Cr": 7.2, "N": 14.6, "H": 2.2, "F": 14.9}}, "ground_state": {"method": "r²SCAN+U", "program": "our DFT code", "energy_above_hull_meV_per_atom": 0, "magnetic_order": "ferromagnetic", "kind_of_order_is_decided_in_this_method": false}, "notes_on_the_results": {"notes": ["The remaining notes are on the crystal's structure and ground state.", "The magnetic order is undecided, since the lowest states are too close to rank with confidence.", "The gap depends on the order: in r²SCAN+U and on the same k-points, another state, with opposed spins and no net moment, has a gap that is 0.07 eV wider."]}, "run_times": {"this_property": ["Our DFT code, r²SCAN+U single point with Bader charges (18 atoms, 432 k-points, spin-polarised): 19 s on 4 vCPUs (AMD EPYC)."]}}